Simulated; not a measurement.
{"formula": "Cs2AcPu3O12", "space_group": "C2/m", "property": "magnetic ground state among collinear orders", "method": {"name": "r²SCAN+U (U = 1 eV on Pu)", "program": "dft", "known_error": "Our tests don't give its error for the magnetic order of a compound of Np or Pu, and it can choose the wrong order, or give one to a crystal that really has none."}, "notes": ["The moments are spins alone, and a site's is that within a sphere whose radius is about 0.4 of its atom's shortest bond.", "A label such as Pu2 counts that element's sites, in the structure's order.", "The values with spin–orbit coupling rest on a further run, with no atom moved and the spins started along c. All the others leave it out. A small change in an actinide's spin doesn't show that the coupling matters little.", "The moments on plutonium are the spins alone, without the orbital moment, which opposes the spin and is usually as large or larger. The real moments on plutonium, and their order, may be quite different, or they may vanish.", "With spin–orbit coupling a gap in r²SCAN+U is usually too narrow, so it needn't be nearer the real one than the gap without.", "With a U, an order of the f orbitals can distort a crystal far more than it really does."], "caution": "Some of these results are doubtful; see the notes after them.", "structure": {"cell": {"a": 12.813, "b": 8.032, "c": 7.111, "beta": 119.08}, "sites": [["Cs", "4i", 0.3923, 0, 0.6329], ["Ac", "2a", 0, 0, 0], ["Pu", "2c", 0, 0, 0.5], ["Pu", "4e", 0.25, 0.25, 0], ["O", "4i", 0.1355, 0, 0.4827], ["O", "4i", 0.3104, 0, 0.0138], ["O", "8j", 0.0627, 0.1754, 0.7547], ["O", "8j", 0.1957, 0.1894, 0.1885]], "relaxed_in": "r²SCAN+U (U = 1 eV on Pu)", "starting_structure": "a calculated one from the Alexandria database"}, "values": {"magnetic_order": "ferromagnetic", "kind_of_order_is_decided_in_this_method": false, "net_moment_μB_per_formula_unit": 5.0, "magnetisation_T": 0.18, "site_moments_μB": {"Pu2": 1.83, "Pu1": 1.11, "O3": -0.09, "O2": -0.11, "O4": -0.11, "O1": -0.06}, "with_spin_orbit": {"sizes_of_spin_moments_μB": {"Pu": {"from": 1.02, "to": 1.68}}, "net_spin_moment_μB_per_formula_unit": 4.74}, "without_it_on_the_same_k_points": {"sizes_of_spin_moments_μB": {"Pu": {"from": 1.11, "to": 1.83}}, "net_spin_moment_μB_per_formula_unit": 5.0}, "list_of_orders": [{"order": "spins opposed in none of the Pu1–Pu2 pairs at 3.98 Å, none of the Pu2–Pu2 pairs at 4.02 Å, all of the Pu1–Pu2 pairs at 6.16 Å and all of the Pu2–Pu2 pairs at 6.41 Å", "energy_meV_per_magnetic_atom": -0.3}, {"order": "parallel spins", "energy_meV_per_magnetic_atom": 0}, {"order": "spins opposed in half of the Pu1–Pu2 pairs at 3.98 Å, none of the Pu2–Pu2 pairs at 4.02 Å, half of the Pu1–Pu2 pairs at 6.16 Å and all of the Pu2–Pu2 pairs at 6.41 Å", "energy_meV_per_magnetic_atom": 6.3}, {"order": "spins opposed in all of the Pu1–Pu2 pairs at 3.98 Å, none of the Pu2–Pu2 pairs at 4.02 Å, all of the Pu1–Pu2 pairs at 6.16 Å and none of the Pu2–Pu2 pairs at 6.41 Å", "energy_meV_per_magnetic_atom": 11.4}]}, "ground_state": {"method": "r²SCAN+U", "program": "dft", "energy_above_hull_meV_per_atom": 9}, "notes_on_the_results": {"notes": ["By their coarse meshes of k-points, the list's energies can be several meV off.", "The crystal's relaxation moved far from the starting structure.", "The crystal's relaxation began in space group R-3m with 18 atoms in the primitive cell, and didn't keep that symmetry.", "The magnetic order is undecided, since the lowest states are too close to rank with confidence. One of them has opposed spins and no net moment, and the values are for another.", "No state is clearly lower than this one, of those found from 11 collinear starts. The list's distances and energies, per Pu, are from rougher runs with fewer k-points, on the structure relaxed from parallel spins. With the full k-points, and relaxed only where that promised a gain, the best other state lies 0.3 meV per Pu lower. That is so slight that parallel spins are shown by convention. The list leaves out further states, from +6.3 up.", "The electrons with a U may settle in several states, and this is the lowest that a search found in this cell. The orbitals with a U have less symmetry than the starting structure, and the atoms were free to follow."]}}